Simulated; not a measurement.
{"formula": "Au3GaSi", "space_group": "Cmcm", "property": "Mössbauer parameters", "of": {"nucleus": "197Au"}, "method": {"name": "r²SCAN", "program": "dft", "known_error": "Those of linear gold(I) were 11 to 38% too small, and those of square-planar gold(III) up to 1.9 mm/s off, most of all where the measured one is near zero."}, "notes": ["Spin–orbit coupling is left out, which can move the gradients at and beside Au. In our tests it moved some heavy elements' by next to nothing, and Bi's in Bi₂Se₃ by over half.", "The line was fitted to shifts from −1.47 to +2.45 mm/s, so one outside that range may be further off."], "values": {"sites": {"Au1": {"isomer_shift_mm_per_s": null, "quadrupole_splitting_mm_per_s": -4.7, "Vzz_1e21_V_per_m2": -41.1, "asymmetry": 0.7, "Vzz_axis": "along c"}, "Au2": {"isomer_shift_mm_per_s": null, "quadrupole_splitting_mm_per_s": -4.52, "Vzz_1e21_V_per_m2": -42.3, "asymmetry": 0.21, "Vzz_axis": "at 18° to its shortest bond (to Si)"}}}, "structure": {"cell": {"a": 7.049, "b": 16.037, "c": 4.358}, "sites": [["Au", "4c", 0, 0.0509, 0.25], ["Au", "8g", 0.1926, 0.3225, 0.25], ["Ga", "4c", 0, 0.7204, 0.25], ["Si", "4c", 0, 0.8872, 0.25]], "relaxed_in": "r²SCAN", "starting_structure": "a calculated one from the Alexandria database"}, "ground_state": {"method": "r²SCAN", "program": "dft", "energy_above_hull_meV_per_atom": 123, "magnetic_order": "none"}, "notes_on_the_results": {"notes": ["The parameters are for atoms at rest. Velocities are for the γ ray of 77.3 keV. The splitting has the sign of eQVzz, for the ground level's tabulated quadrupole moment Q of +547 mb (Stone, IAEA, INDC(NDS)-0833, 2021). A site's number counts its element's sites in the structure's order.", "At Au1 the isomer shift comes out as +3.93 mm/s.", "At Au2 the isomer shift comes out as +4.05 mm/s.", "By Löwdin's projections in the DFT code, Au1's d orbitals hold 9.62 electrons, and dxy + dx²−y² − (dxz + dyz)/2 − dz² is +0.15, with z along the axis of Vzz; Au2's d orbitals hold 9.63 electrons, and dxy + dx²−y² − (dxz + dyz)/2 − dz² is +0.13, with z along the axis of Vzz. These counts move charge from anions to cations, so they compare only between sites with like neighbours, and to about 0.03 electron. A positive imbalance makes Vzz more positive, but uneven p orbitals, which aren't counted, often outweigh it.", "The isomer shift is against a source in Pt, from the density at the nucleus by a straight line that is fitted to the measured shifts of 12 sites. It misses those by nearly a fifth of their range, so the shift isn't given as a value."]}, "run_times": {"this_property": ["r²SCAN single point with electric field gradients (10 atoms, 1,584 k-points): 1.8 min on 4 vCPUs (Intel Xeon).", "r²SCAN single point with electric field gradients on a coarser k-mesh as a check (10 atoms, 792 k-points): 3.2 min on 4 vCPUs (Intel Xeon).", "r²SCAN single point (10 atoms, 384 k-points): 57 s on 4 vCPUs (Intel Xeon).", "Together these used 24 vCPU-minutes."]}}